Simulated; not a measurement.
{"formula": "ErVO4", "space_group": "I4_1/amd", "property": "the elastic constants, and the bulk, shear and Young's moduli, in HSE06+D3", "method": {"name": "small strains in HSE06, starting from the crystal as relaxed in HSE06+D3", "program": "dft", "run_in": "HSE06+D3", "as_run": ["The DFT code strained the relaxed crystal in HSE06+D3. Its stresses are corrected for a coarse k-mesh by runs of r²SCAN+rVV10."], "in_general": "The crystal is relaxed in HSE06, with D3 dispersion if its ground state is in HSE06+D3 or has layers, chains or molecules, and strained slightly along each independent direction, in its magnetic order. Each cell's atoms are relaxed on a coarse k-mesh, and r²SCAN's change of stress on a fine one corrects for that, except in magnetic, correlated or nearly gapless insulators. The moduli are Hill's means at 0 K. The DFT code relaxes the crystal and each strained cell's atoms, and gives the stresses. Our own scripts combine them and fit the constants.", "caveats": ["Our PAW files hold the 4f electrons of Er in the core, as those of a trivalent ion, so its 4f moments and levels are left out unless a method treats that shell by name."]}, "notes": ["The DFT code strained the relaxed crystal in HSE06+D3. Its stresses are corrected for a coarse k-mesh by runs of r²SCAN+rVV10."], "caution": "Some of these results are doubtful; see the notes after them.", "structure": {"origin_choice": 2, "cell": {"a": 7.01, "c": 6.188}, "sites": [["Er", "4a", 0, 0.75, 0.125], ["V", "4b", 0, 0.25, 0.375], ["O", "16h", 0, 0.0649, 0.2003]], "relaxed_in": "HSE06+D3", "starting_structure": "a measured one from the Crystallography Open Database"}, "values": {"bulk_modulus_in_HSE06+D3_in_GPa": 156, "shear_modulus_in_HSE06+D3_in_GPa": 59, "Young's_modulus_in_HSE06+D3_in_GPa": 157}, "notes_on_the_results": {"notes": ["Elastic constants in GPa (atoms relaxed under strains of about 1%, x along a and y in the plane of a and b): C₁₁ = 287, C₁₂ = 56.4, C₁₃ = 95.7, C₃₃ = 350, C₄₄ = 52.9, C₆₆ = 20.3.", "A polycrystal, by Hill's mean: bulk modulus 156 GPa, shear modulus 58.9 GPa, Young's modulus 157 GPa, Poisson's ratio 0.33. The crystal is so anisotropic that the mean is only a rough guide, since Reuss's and Voigt's bounds put the shear modulus between 47.6 and 70.3 GPa.", "Held at HSE06+D3's lattice and not its own, and with its atoms relaxed, r²SCAN+rVV10 gives a bulk modulus of 165 GPa and a shear modulus of 58.6 GPa."]}, "run_times": {"this_calculation": ["r²SCAN+rVV10 relaxation in a fixed cell for the elastic constants (12 atoms, 5×5×5 k-mesh, 4 steps): 9 s on 4 vCPUs (AMD EPYC).", "r²SCAN+rVV10 relaxation in a fixed cell for the elastic constants, 4 runs (12 atoms, 5×5×5 k-mesh): from 6 s (4 steps) to 10 s (5 steps) on 16 vCPUs (AMD EPYC), summing to 30 s.", "HSE06+D3 relaxation in a fixed cell for the elastic constants, 4 runs (12 atoms, 3×3×3 k-mesh): from 28 s (3 steps) to 81 s (6 steps) on 16 vCPUs (AMD EPYC), summing to 3.5 min.", "r²SCAN+rVV10 single point for the elastic constants, 8 runs (12 atoms): from 4 s (3×3×3 k-mesh) to 7 s (5×5×5 k-mesh) on 4 vCPUs, summing to 41 s.", "Together these used 67 vCPU-minutes."]}}